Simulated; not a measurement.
{"formula": "SrSiP2", "space_group": "I-42d", "property": "Raman spectrum", "method": {"name": "harmonic modes at Γ, from force constants, Born charges and Raman tensors by perturbation theory in r²SCAN, with Placzek's formula for a powder's areas at 532 nm and 300 K, off resonance", "program": "The DFT code, with our own scripts for the modes, their symmetries and their areas", "known_error": "In our tests on 40 insulators, half of 110 measured Raman lines were met within 1.4%, and nine in ten within 7%; the line of largest area was the one that is measured strongest in 8 of 10 crystals (whose spectra we took from memory), and no efficiency was set against a measured one."}, "notes": ["Strongest means of largest area. Widths aren't calculated, and a narrow line may stand taller.", "Only a few kinds of bond are examined in naming a mode's motion, so it may also stretch others.", "Stability away from Γ wasn't calculated.", "The remaining notes are on the crystal's structure and ground state.", "The gap in r²SCAN is typically 20 to 30% too narrow, by our tests."], "caution": "Some of these results are doubtful; see the notes after them.", "structure": {"cell": {"a": 6.85, "c": 7.84}, "sites": [["Sr", "4a", 0, 0, 0], ["Si", "4b", 0, 0, 0.5], ["P", "8d", 0.3424, 0.25, 0.125]], "relaxed_in": "r²SCAN", "starting_structure": "a calculated one from the Alexandria database"}, "values": {"lines_allowed_by_symmetry": 13, "strongest_line_cm-1": 218, "strongest_line_percent_of_area": 26, "strongest_line_efficiency_1e-9_per_cm_per_sr": 760, "total_efficiency_1e-9_per_cm_per_sr": 3000, "lines": [{"frequency_cm-1": 82, "symmetry": "B1", "area_percent_of_strongest": 39, "kinetic_energy_and_motion": "Sr 99%"}, {"frequency_cm-1": 87, "symmetry": "B2", "area_percent_of_strongest": 6, "kinetic_energy_and_motion": "Sr 51%, P 34%, Si 16%"}, {"frequency_cm-1": 111, "symmetry": "E", "area_percent_of_strongest": 5, "kinetic_energy_and_motion": "Sr 66%, P 33%"}, {"frequency_cm-1": 143, "symmetry": "E", "area_percent_of_strongest": 11, "kinetic_energy_and_motion": "Sr 43%, P 33%, Si 24%"}, {"frequency_cm-1": 160, "symmetry": "E", "area_percent_of_strongest": 20, "kinetic_energy_and_motion": "P 64%, Sr 36%"}, {"frequency_cm-1": 218, "symmetry": "B2", "area_percent_of_strongest": 100, "kinetic_energy_and_motion": "P 68%, Si 32%"}, {"frequency_cm-1": 250, "symmetry": "E", "area_percent_of_strongest": 58, "kinetic_energy_and_motion": "P 55%, Si 40%"}, {"frequency_cm-1": 295, "symmetry": "A1", "area_percent_of_strongest": 65, "kinetic_energy_and_motion": "P 100%"}, {"frequency_cm-1": 299, "symmetry": "B1", "area_percent_of_strongest": 22, "kinetic_energy_and_motion": "P 50%, Si 50%"}, {"frequency_cm-1": 403, "symmetry": "B1", "area_percent_of_strongest": 2, "kinetic_energy_and_motion": "Si 50%, P 49%; stretches Si–P"}, {"frequency_cm-1": 434, "symmetry": "B2", "area_percent_of_strongest": 45, "kinetic_energy_and_motion": "P 64%, Si 36%; stretches Si–P"}, {"frequency_cm-1": 464, "symmetry": "E", "area_percent_of_strongest": 8, "kinetic_energy_and_motion": "Si 68%, P 32%; stretches Si–P"}, {"frequency_cm-1": 489, "symmetry": "E", "area_percent_of_strongest": 8, "kinetic_energy_and_motion": "Si 51%, P 49%; stretches Si–P"}], "optical_modes_by_where_symmetry_allows_them": {"Raman": "A1 + 3B1", "Raman and infrared": "3B2 + 6E", "neither Raman nor infrared": "2A2"}, "mean_electronic_permittivity": 8.5}, "ground_state": {"method": "r²SCAN", "program": "dft", "energy_above_hull_meV_per_atom": 15, "magnetic_order": "none"}, "notes_on_the_results": {"notes": ["The line at 295 cm⁻¹ is 65% as strong as the strongest, so the calculation's error could make them change places.", "In the vibration at 218 cm⁻¹, with the largest move of an atom taken as 0.1 Å, the first-order changes of length include −0.08 to +0.08 Å for Sr–P (3.06 to 3.57 Å long, and changing most at 3.57).", "With a least direct gap of only 1.51 eV in r²SCAN, the Raman strengths are rough, and in our test a gap of 1.2 eV gave ZnO the wrong strongest line. They grow fast as a gap narrows, so any error in the gap shows in them, and a laser of 2.33 eV that is near the real gap, or above it, gives other strengths, by resonance.", "Polar modes are given at their transverse frequencies, with only the Raman area that is scattered within about 15 cm⁻¹ of those. Their longitudinal and oblique waves scatter at other frequencies, up to 525 cm⁻¹, and are left out of the lines, the total and the shares.", "The remaining notes are on the crystal's structure and ground state.", "The crystal lies 15 meV per atom above another structure of this formula, one from Alexandria in space group C2/c."]}, "run_times": {"this_property": ["r²SCAN DFPT Γ-point phonons, permittivity and Born charges with their ground state (8 atoms, 5×5×5 k-mesh, further k-points of its own for the field's response): 13 s on 16 vCPUs (AMD EPYC).", "r²SCAN DFPT Raman tensors and χ⁽²⁾ with their ground state (8 atoms, 4×4×4 k-mesh, 7×7×7 k-mesh for the density and further k-points of its own for the field's response): 45 s on 16 vCPUs (AMD EPYC).", "Together these used 15 vCPU-minutes."]}}